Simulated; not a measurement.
{"step": "HCHO* → CH2* + O*", "face": "Mo₃Si(110)", "about": "Part of a network of reactions for the thermal atomic layer deposition of Mo3Si on itself. The slab was cut from the crystal at rev-vdW-DF2's lattice (a = 4.891 Å), and is 6.7 Å thick, with its lowest 44% of atoms held and Si outermost. In rev-vdW-DF2 it had the lowest surface energy of 15 endings of 5 low-index faces that aren't polar, each in its smallest cell, at chemical potentials midway between those of the film's equilibria with its two neighbouring solids. In rev-vdW-DF2's tests of this slab with Cl, CO and an adatom, a finer k-mesh than the energies' moved an energy of adsorption by up to 0.008 eV (0.5%), a wider cell (where the site was the same) by 0.005 eV (0.3%), and more held layers by 0.05 eV (3.1%), where the percentages are of those energies' mean size.", "method": "Plane-wave PAW DFT in our DFT code. rev-vdW-DF2 made the structures and vibrations, from starts that learned potentials proposed, and r²SCAN+rVV10, optB88-vdW and RPBE are single points on those structures. optB88-vdW is close kin to rev-vdW-DF2, so their agreement shows little, and RPBE has no dispersion, so it binds large fragments too weakly. A star marks what is adsorbed. Each fragment is alone in its cell on a clean face, where a film that grows is crowded and rough. Energies are electronic, with no zero-point energy unless they say so. The slab is Mo48Si24, with its lowest 32 atoms held, in a cell of 1.35 nm² by 22.5 Å, with a dipole correction. Its k-mesh is 2×2 shifted for structures and 3×3 shifted for energies, which are extrapolated from a Gaussian smearing of 0.2 eV. Each energy had a search for lower electronic states. rev-vdW-DF2's also tested for a magnet, and the other methods have spin only where it found one. Wavenumbers are with the slab held still, so by the reduced mass the stretch of a bond to one of its atoms is too low, by up to about half where that atom is much the lighter. Reactants and products are each at their lowest found, and apart, from runs that aren't among those timed here. Free molecules and solids were relaxed in rev-vdW-DF2 too, in cells and meshes of their own, and each method has one cutoff for them and the slab. Atoms count as bonded within 1.22 times the sum of their covalent radii plus 0.1 Å, and hollows of different stacking aren't told apart.", "search": "The learned potential PET-MAD began 18 scans and 40 guesses with the bonds half made, and refined the lowest, which it also tried at 24 other places. Another learned potential climbed from 32 copies of the lowest tops. DFT tried 4 of the lowest paths, and a lower one may exist. Moves between sites and conformers are taken to be faster than the step. One calculator jumped between all these structures, which is the likely cause of any warning on its trajectory's energy.", "known_errors": ["Against 15 barriers of small molecules on Ru, Rh, Ir and NiAl, derived from measurements (three are those of functionals that match molecular beams, one of them RPBE), the mean absolute error was 0.41 eV (46% of the mean size) in rev-vdW-DF2, 0.50 (55%) in r²SCAN+rVV10, 0.35 (39%) in optB88-vdW and 0.16 (18%) in RPBE. On average rev-vdW-DF2 put the 7 from the gas 0.56 eV (77%) too low, the 5 splittings on the surface 0.29 eV (31%) too low and the 3 recombinations 0.28 eV (22%) too high. In rev-vdW-DF2, 29 differences between them of over 0.2 eV (0.87 on average) were 58% off, and 86% had the right sign. So rev-vdW-DF2 missed our pass mark (0.2 eV and 25%, with differences under 50% off and 85% right in sign). RPBE met it. Trends between faces are barely tested. No measured case had a halogen, a precursor or a large ligand, or was on Mo or a silicide.", "A random 162 steps were searched again on PET-MAD alone, about three times as hard and from another seed. In rev-vdW-DF2 its top was over 0.1 eV lower (about 14% of a typical barrier) in 24, and that much higher in 11. Only 10 of the lower ones were converged saddles that lead to the products, and those were at most 0.5 eV lower.", "As a test of the program alone, VASP made r²SCAN+rVV10 single points on the same structures for 1099 steps of smaller fragments without spin. Its barriers differed from our DFT code's by a mean 0.004 eV (0.6% of their mean size), and by at most 0.03."], "outcome": "The top is a saddle that was converged on DFT's forces, with a negative curvature along its mode. DFT relaxations from its two sides gave the structures before and after it. Those could stop at 0.05 eV/Å, so either may be a shelf and no true minimum.", "top_above_the_reactants_eV": {"rev-vdW-DF2": 0.64, "r²SCAN+rVV10": 0.71, "optB88-vdW": 0.6, "RPBE": 0.76, "range": "0.16 eV, 24% of their mean size (0.11 eV without RPBE)"}, "top_above_the_free_molecule_eV": {"rev-vdW-DF2": -0.66, "r²SCAN+rVV10": -0.66, "optB88-vdW": -0.71, "RPBE": 0.1, "range": "0.81 eV, 152% of their mean size (0.05 eV without RPBE)", "signs": "differ, but only by RPBE's"}, "reaction_energy_eV": {"rev-vdW-DF2": -0.81, "r²SCAN+rVV10": -0.85, "optB88-vdW": -0.84, "RPBE": -0.68, "range": "0.17 eV, 21% of their mean size (0.04 eV without RPBE)", "signs": "agree"}, "rates": {"about": "By transition-state theory, at kT/h over the highest in free energy of the top and the two sides, with no tunnelling, diffusion or count of equivalent paths. Where two fragments meet, a constant is per site, and is to be multiplied by both coverages. The adsorbate's atoms vibrate harmonically on a rigid slab, with imaginary modes and those under 50 cm⁻¹ raised to that, which understates the entropy of what is loosely bound.", "°C": [200, 300, 400], "forward": {"rev-vdW-DF2_zero_point_change_to_the_top_eV": -0.08, "rev-vdW-DF2_prefactor_over_the_top_at_300_°C_per_s": "5.9e+12", "log10_rate_constant_per_s": {"rev-vdW-DF2": [6.7, 7.8, 8.6], "r²SCAN+rVV10": [5.9, 7.2, 8.1], "optB88-vdW": [7.2, 8.2, 9.0], "RPBE": [5.5, 6.8, 7.7], "range": [1.7, 1.4, 1.3], "range_without_RPBE": [1.3, 1.0, 0.9]}}, "backward": {"rev-vdW-DF2_zero_point_change_to_the_top_eV": -0.02, "rev-vdW-DF2_prefactor_over_the_top_at_300_°C_per_s": "9.6e+12", "log10_rate_constant_per_s": {"rev-vdW-DF2": [-2.3, 0.4, 2.3], "r²SCAN+rVV10": [-3.5, -0.6, 1.5], "optB88-vdW": [-2.1, 0.6, 2.4], "RPBE": [-2.1, 0.6, 2.5], "range": [1.4, 1.2, 1.0], "range_without_RPBE": [1.4, 1.2, 0.9]}}, "from_the_gas": {"about": "Of an ideal gas that is trapped at every collision, and then either leaves or takes this step, on 15 sites a nm².", "collisions_per_site_and_s_at_10_Pa": [15000.0, 13000.0, 12000.0], "log10_chance_per_collision": {"rev-vdW-DF2": [0.0, 0.0, -0.1], "r²SCAN+rVV10": [0.0, 0.0, -0.1], "optB88-vdW": [0.0, 0.0, 0.0], "RPBE": [-5.4, -5.1, -4.9], "range": [5.4, 5.1, 4.9], "range_without_RPBE": [0.0, 0.0, 0.1]}}}, "in_rev-vdW-DF2": {"apart": {"HCHO*": "C to 1 Si; O to 1 Mo", "CH2*": "C to 1 Mo and 1 Si", "O*": "O to 2 Mo and 1 Si"}, "along_the_path": {"before": {"eV_against_the_top_on_the_structures_mesh": -0.63, "parting_C1–O4_Å": 1.5, "bonded": "C to 1 Mo; O to 1 Mo and 1 Si"}, "top": {"eV_against_the_top_on_the_structures_mesh": 0.0, "parting_C1–O4_Å": 2.13, "bonded": "C to 1 Mo; O to 1 Mo and 1 Si"}, "after": {"eV_against_the_top_on_the_structures_mesh": -1.47, "parting_C1–O4_Å": 2.89, "bonded": "C to 1 Mo and 1 Si; O to 2 Mo and 1 Si"}}, "at_the_top": {"bonds_to_the_slab_Å": {"C1–Mo(s)": [2.1], "O4–Si(s)": [1.69], "O4–Mo(s)": [2.12]}, "own_bonds_Å": {"C1–H2": 1.1, "C1–H3": 1.1}, "bader_charge_e": -1.47, "bader_charges_e": {"C1": -0.28, "H2": 0.04, "H3": 0.03, "O4": -1.27}, "work_function_eV": {"clean": 4.7, "with_it": 4.73}, "d_band_centre_of_the_bonded_atoms_when_clean_eV": -0.28, "largest_move_of_a_slab_atom_Å": 0.19, "wavenumbers_cm-1": "379i 164 201 316 500 522 602 666 937 1354 2967 3046", "structure_Å": "C1 0.00 0.00 1.55; H2 -0.82 0.24 2.24; H3 0.94 -0.08 2.11; O4 0.26 2.07 1.13; Mo(s) -0.21 -0.55 -0.46; Mo(s) -0.98 2.54 -0.52; Si(s) 1.49 1.71 0.02"}}, "notes": ["No barrier was sought between the gas and its adsorbed state."], "run_times": ["a search for a fragment's poses with the learned potential PET-MAD (76 atoms): 158 s on 16 vCPUs (AMD EPYC).", "a search for a step's saddles with the learned potential PET-MAD (76 atoms): 375 s on 16 vCPUs (AMD EPYC).", "rev-vdW-DF2 search for a saddle and its ends in our DFT code, with the learned potential PET-MAD choosing the steps, 2 runs (76 atoms): 457 to 960 s each on 16 vCPUs (AMD EPYC).", "rev-vdW-DF2 relaxation of a slab in our DFT code (72 atoms): 31 s on 16 vCPUs (AMD EPYC).", "rev-vdW-DF2 single point on a slab in our DFT code, with a search for lower electronic states, 3 runs (72 to 76 atoms): 19 to 336 s each on 16 vCPUs (AMD EPYC, Intel Xeon).", "r²SCAN+rVV10 single point on a slab in our DFT code, with a search for lower electronic states, 2 runs (72 to 76 atoms): 95 to 115 s each on 16 vCPUs (AMD EPYC).", "optB88-vdW single point on a slab in our DFT code, with a search for lower electronic states, 2 runs (72 to 76 atoms): 30 to 86 s each on 16 vCPUs (AMD EPYC).", "RPBE single point on a slab in our DFT code, with a search for lower electronic states, 2 runs (72 to 76 atoms): 39 to 83 s each on 16 vCPUs (AMD EPYC).", "searches for saddles and their ends with a learned potential, and not DFT (76 atoms): 18 s on one shared H100.", "rev-vdW-DF2 force constants of an adsorbate by finite differences in our DFT code (76 atoms): 404 s on 16 vCPUs (AMD EPYC)."]}